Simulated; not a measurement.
{"formula": "SrGa2O4", "space_group": "P2_1/c", "property": "self-trapping of a carrier as a small polaron", "of": {"carrier": "electron"}, "method": {"name": "r²SCAN supercell at one k-point, searched from several distortions in PBEsol, with the carrier's self-interaction avoided by taking its energy from an orbital of the distorted, neutral cell and its forces from a run with a twentieth of it, and corrected for the cell's size", "program": "VASP 6.6.1, with our DFT code for the permittivities, and pydefect 0.10.1 for the correction", "known_error": "In 34 cases in oxides and halides, of which only three were free holes, it agreed with measurement on whether a carrier traps itself."}, "notes": ["A starting distortion around a single atom was calculated for Ga, and for no other element. A lower state may have been missed, since the starting structures covered three of the four sites of Ga.", "Only a few of the crystal's bonds and sites were distorted, so a trap elsewhere isn't ruled out.", "The remaining notes are on the crystal's structure and ground state.", "The gap in r²SCAN is typically 20 to 30% too narrow, by our tests."], "structure": {"cell": {"a": 8.119, "b": 10.752, "c": 12.002, "beta": 131.05}, "sites": [["Sr", "4e", 0.2035, 0.1532, 0.1994], ["Sr", "4e", 0.2208, 0.6089, 0.2256], ["Ga", "4e", 0.1683, 0.1144, 0.905], ["Ga", "4e", 0.2585, 0.6142, 0.9296], ["Ga", "4e", 0.3486, 0.1371, 0.5677], ["Ga", "4e", 0.4025, 0.6348, 0.593], ["O", "4e", 0.0829, 0.5353, 0.7498], ["O", "4e", 0.1056, 0.2413, 0.4542], ["O", "4e", 0.1852, 0.7164, 0.4163], ["O", "4e", 0.2449, 0.5197, 0.0524], ["O", "4e", 0.3165, 0.0266, 0.0794], ["O", "4e", 0.3144, 0.1165, 0.8355], ["O", "4e", 0.4524, 0.135, 0.472], ["O", "4e", 0.4637, 0.7176, 0.7516]], "relaxed_in": "r²SCAN", "starting_structure": "a calculated one from the Materials Project"}, "values": {"trapping_energy_eV": 0.0}, "ground_state": {"method": "r²SCAN", "program": "our DFT code", "energy_above_hull_meV_per_atom": 0, "magnetic_order": "none"}, "notes_on_the_results": {"notes": ["The supercell has 112 atoms, and its images lie 12.0 Å apart. In that cell, at one mean-value k-point, away from Γ, VASP relaxed four starting distortions with PBEsol, in which none bound the electron, and then the likeliest of them with r²SCAN. In r²SCAN, at that k-point, the undistorted cell's lowest empty orbital is 58% on O, 35% on Ga and 7% on Sr, counting only what lies within spheres about the atoms, which would miss much of it if it is s-like.", "No self-trapped electron was found. Held on and around one Ga (one with 4 O neighbours), it costs 0.51 eV more than a free electron at the conduction-band bottom, and is on the verge of spreading out. So the trapping energy is given as 0. A large polaron, wider than the cell, isn't ruled out."]}, "run_times": {"this_property": ["Our DFT code, r²SCAN single point (56 atoms, 16 k-points): 11 s on 16 vCPUs (AMD EPYC).", "Our DFT code, r²SCAN DFPT Γ-point phonons, permittivity and Born charges with their ground state (56 atoms, 16 k-points, further k-points of its own for the field's response): 9.4 min on 16 vCPUs (AMD EPYC).", "pydefect, finite-size charge corrections: 5 s on 4 vCPUs (AMD EPYC)."]}}